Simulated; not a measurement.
{"formula": "C9H13NO10", "space_group": "P-1", "property": "spin–orbit splittings at the band edges", "method": {"name": "r²SCAN with spin–orbit coupling", "program": "dft", "known_error": "In our tests on 11 semiconductors with no atom heavier than tellurium, r²SCAN's split-off energies were typically 5% under the measured ones (in Carrier and Wei, arXiv:cond-mat/0403409), while its gaps are usually too narrow, and its spin splittings have had only one test against measurement (Sakano et al., arXiv:1205.3005)."}, "notes": ["The bands, and so the gap, were made self-consistent with spin–orbit coupling, with no atom moved.", "The crystal has an inversion, which with time reversal keeps every level twofold, so no band's spins are split.", "Coordinates of k are in the reciprocal axes of the conventional cell.", "The remaining notes are on the crystal's structure and ground state.", "In a crystal of molecules, the gap in r²SCAN+rVV10 was typically 35 to 45% narrower than by G₀W₀ in our tests."], "values": {"r²SCAN_gap_without_the_coupling_eV": 3.59, "r²SCAN_gap_with_the_coupling_eV": 3.59, "valence_top_at": "near k = (0.08, −0.42, 0.08)", "conduction_bottom_at": "near k = (0.12, 0.46, 0.12)", "valence_spin_splitting_meV": 0, "valence_spin_splitting_coefficient_α_eV_Å": 0, "conduction_spin_splitting_meV": 0, "conduction_spin_splitting_coefficient_α_eV_Å": 0}, "structure": {"cell": {"a": 6.627, "b": 9.437, "c": 9.724, "alpha": 84.3, "beta": 82.8, "gamma": 74.45}, "sites": [["C", "2i", 0.0449, 0.0434, 0.2003], ["C", "2i", 0.183, 0.9295, 0.1007], ["C", "2i", 0.2404, 0.4138, 0.9918], ["C", "2i", 0.2601, 0.2868, 0.7919], ["C", "2i", 0.2755, 0.2451, 0.3689], ["C", "2i", 0.2838, 0.5332, 0.9121], ["C", "2i", 0.3047, 0.4036, 0.7077], ["C", "2i", 0.3159, 0.5282, 0.7683], ["C", "2i", 0.4307, 0.1317, 0.2771], ["H", "2i", 0.0698, 0.2508, 0.5311], ["H", "2i", 0.1451, 0.9399, 0.6292], ["H", "2i", 0.1578, 0.7209, 0.2918], ["H", "2i", 0.1686, 0.5659, 0.3756], ["H", "2i", 0.1961, 0.2071, 0.9907], ["H", "2i", 0.2147, 0.4076, 0.104], ["H", "2i", 0.2497, 0.1853, 0.7543], ["H", "2i", 0.2584, 0.7731, 0.4825], ["H", "2i", 0.2895, 0.6291, 0.9624], ["H", "2i", 0.3295, 0.3962, 0.5962], ["H", "2i", 0.3492, 0.6219, 0.7052], ["H", "2i", 0.3541, 0.9082, 0.454], ["H", "2i", 0.3799, 0.8879, 0.8963], ["O", "2i", 0.033, 0.1748, 0.1781], ["O", "2i", 0.0508, 0.0165, 0.6936], ["O", "2i", 0.1373, 0.6715, 0.3861], ["O", "2i", 0.1896, 0.1802, 0.4756], ["O", "2i", 0.216, 0.7957, 0.1349], ["O", "2i", 0.241, 0.3776, 0.3401], ["O", "2i", 0.2518, 0.9883, 0.9879], ["O", "2i", 0.3116, 0.8409, 0.529], ["O", "2i", 0.4548, -0.0006, 0.3051], ["O", "2i", 0.4779, 0.8079, 0.8288], ["N", "2i", 0.2296, 0.2955, 0.9298]], "relaxed_in": "r²SCAN+rVV10", "starting_structure": "a measured one from the Crystallography Open Database"}, "ground_state": {"method": "r²SCAN+rVV10", "program": "dft", "energy_above_hull_meV_per_atom": 132, "magnetic_order": "none"}, "notes_on_the_results": {"notes": ["Without the coupling, neither edge is a threefold level that lies clear of the other bands, so no split-off energy is given.", "The remaining notes are on the crystal's structure and ground state.", "Its volume ends 9% smaller than in the measured structure from which it began. The calculation leaves out thermal and zero-point expansion."]}, "run_times": {"this_property": ["r²SCAN single point, 2 runs (66 atoms): 7 s (18 k-points) and 19 s (72 k-points) on 16 vCPUs (AMD EPYC).", "r²SCAN single point with band energies, 2 runs (66 atoms, 18 k-points): 19 s (bands at 22 k-points) and 28 s (bands at 85 k-points) on 16 vCPUs.", "r²SCAN+SOC single point with band energies (66 atoms, 18 k-points, with a search for the band edges over many further k-points): 27 s on 16 vCPUs (AMD EPYC).", "Together these used 27 vCPU-minutes."]}}